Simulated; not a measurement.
{"formula": "Bi3CuS5", "space_group": "C2/m", "property": "refractive index and optical absorption", "method": {"name": "r²SCAN by independent particles, moved to HSE06's gap, without excitons, local fields, phonons or spin–orbit coupling", "program": "dft", "known_error": "In our test on PbTe, whose gap spin–orbit coupling nearly closes, this method falsely made it a solar cell of 28% efficiency."}, "notes": ["The onsets share the error of HSE06's gap. In our tests on 56 compounds of Tl, Pb or Bi, HSE06 without spin–orbit coupling missed the measured gap by 0.5 eV on average, and was usually too wide.", "Coordinates of k are in the reciprocal axes of the conventional cell.", "The remaining notes are on the crystal's structure and ground state.", "The ground state's two gaps alone don't show whether spin–orbit coupling has inverted the bands.", "r²SCAN puts Cu's and Ag's filled d levels too high, so such a compound's gap is typically 0.6 to 1.1 eV too narrow, and can close.", "With spin–orbit coupling a gap in r²SCAN is usually too narrow, unless the bands are inverted, so it needn't be nearer the real one than the gap without."], "caution": "Some of these results are doubtful; see the notes after them.", "values": {"refractive_index_at_long_wavelengths": 3.66, "electronic_permittivity": 13.4, "refractive_index_at_589_nm": 4.5, "refractive_index_at_589_nm_by_polarisation": {"at 28° from c": 4.1, "at 32° from a": 4.59, "along b": 4.78}, "birefringence_at_long_wavelengths": 0.231, "birefringence_at_589_nm": 0.687, "abbe_number": null, "onset_of_direct_absorption_at_1_per_μm_eV": 0.83, "onset_above_band_gap_eV": 0.1, "onset_of_direct_absorption_at_10_per_μm_eV": 1.93, "direct_absorption_at_589_nm_per_μm": 14, "efficiency_of_an_ideal_solar_cell_0.5_μm_thick_by_direct_absorption_percent": 20.6}, "structure": {"cell": {"a": 13.255, "b": 4.031, "c": 16.4, "beta": 94.68}, "sites": [["Bi", "4i", 0.0362, 0, 0.2781], ["Bi", "4i", 0.2264, 0, 0.6051], ["Bi", "4i", 0.2857, 0, 0.1041], ["Cu", "2a", 0, 0, 0], ["Cu", "2d", 0, 0.5, 0.5], ["S", "4i", 0.0623, 0, 0.8754], ["S", "4i", 0.1475, 0, 0.4395], ["S", "4i", 0.3327, 0, 0.7567], ["S", "4i", 0.3505, 0, 0.9608], ["S", "4i", 0.4281, 0, 0.3719]], "relaxed_in": "r²SCAN", "starting_structure": "a guess, made by putting other elements into another crystal's structure, and relaxing or resizing it with learned potentials"}, "ground_state": {"method": "r²SCAN", "program": "dft", "energy_above_hull_meV_per_atom": 40, "magnetic_order": "none"}, "notes_on_the_results": {"notes": ["Spin–orbit coupling takes much of HSE06's gap, so this spectrum, which lacks it, may be far from the real one.", "Every transition is moved up by 0.47 eV, which makes the least direct gap 0.76 eV, as in HSE06. The band gap in HSE06 is 0.73 eV, and without phonons nothing is absorbed between the two.", "The transition across r²SCAN's least direct gap, at the zone-boundary point k = (1, 0, −0.5), is weak: its Kane energy 2|p|²/m is 0.21 eV, as a mean over polarisations. The first transition at that point whose mean Kane energy is 1 eV or more lies 1.42 eV higher.", "Some polarisation reaches 1 per μm at 0.77 eV, and at 0.92 eV all of them do, a spread of 0.15 eV. The first polarisation lies at 17° from c and the last at 29° from a, 74° apart.", "Up to 8 eV, the mean ε₂, smoothed, has a peak of 21 at 3.3 eV.", "Light of 589 nm lies above the direct gap, so the index there is the real part of a complex one, which we haven't tested and which can change fast with the wavelength. The mean index rises by 0.1845 from 656 to 486 nm, for an Abbe number of 19.0, which doesn't count, since the crystal absorbs at or near those wavelengths.", "Sunlight (AM1.5G) offers 58.9 mA/cm² above the band gap of 0.73 eV, of which a film 500 nm thick on a mirror, with no reflection at its front, absorbs 49.9. With only the radiative loss of a perfect absorber with that gap, a film's efficiency would be 20.6%. That is as uncertain as the absorption near the edge.", "The shift exceeds the gap that it corrects, so the strength of the absorption near the edge is uncertain. If p, d or f levels of Bi form a band edge, spin–orbit coupling mixes them, which can brighten a weak or forbidden transition, though not one that parity forbids, and can shrink the spread between polarisations.", "Spin–orbit coupling, which is left out, narrows the least direct gap by 0.39 eV, and may move the onsets by as much. A solar cell's efficiency could be far from this one.", "Spin–orbit coupling may invert these bands, which would make this spectrum's edge false."]}, "run_times": {"this_property": ["HSE06 single point with band energies, 5 runs (18 atoms, 40 k-points): from 41 s to 55 s (both of those: bands at 5 k-points) on 32 vCPUs (AMD EPYC), summing to 3.9 min.", "HSE06 single point (18 atoms, 40 k-points): 2.5 min on 32 vCPUs (AMD EPYC).", "r²SCAN single point with independent-particle optics, 2 runs (18 atoms, 90 k-points): 22 s (1 k-point for the optics, 23 empty bands) and 7.7 min (80 empty bands) on 16 vCPUs (AMD EPYC).", "Together these used 5.5 vCPU-hours."]}}